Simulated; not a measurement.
{"title": "On amorphous ZrF₄, one Zr atom takes 1 NMe₂ in exchange for the surface's halide", "sort": "ligand exchange", "process": "A model of a step in thermal atomic layer etching. Materials and reagents are varied systematically, so this pair needn't be a known or workable etch.", "surface": "amorphous ZrF₄. The reacting atom is one of the top Zr atoms, chosen for its low coordination. It starts with 6 F as neighbours, of which 1 F is terminal.", "notation": "Each energy is that of its equation's right side less the left, so it's negative where energy is released. What isn't in square brackets is a gas. NMe₂ is dimethylamide.", "series": [{"series": "On fluorides and fluorinated surfaces, a metal atom takes 1 NMe₂ in exchange for the surface's halide", "what_changes": "the surface", "here": "amorphous ZrF₄"}, {"series": "On surfaces of ZrF₄, a metal atom takes 1 NMe₂ in exchange for the surface's halide", "what_changes": "the face or the site", "here": "amorphous ZrF₄"}, {"series": "On amorphous ZrF₄, one Zr atom takes 1 of an anionic ligand in exchange for the surface's halide", "what_changes": "the ligand", "here": "NMe₂"}, {"series": "On amorphous ZrF₄, one Zr atom takes one NMe₂ after another", "what_changes": "their number", "here": 1}], "method": {"slab": "The slab is the lowest of 16 melts that were quenched within about 25 ps by the learned potential PET-MAD with D3(BJ). Both its sides were relaxed in r²SCAN+rVV10 before its lowest atoms were held. For this record DFT relaxed all but the 29 held atoms of the slab's 105 (Zr₂₁F₈₄), in a periodic cell of 11.80 by 11.80 Å at 90° (1.39 nm²) that is 32.5 Å high.", "dft": "Plane-wave PAW DFT in our DFT code, with a cutoff of 570 eV (around which the plane waves fade out), the Γ point alone, Gaussian smearing of 0.02 eV and a dipole correction. Each gas is one molecule in a box, at the same cutoff. Structures were converged on r²SCAN+rVV10's own forces, to 0.03 eV/Å unless a doubt says otherwise, by our optimiser, in which a learned potential only chooses the next point. Each energy is then a single point with a search for lower electronic states, magnetic ones included. The values in HSE06-D3(BJ), rev-vdW-DF2, RPBE and ωB97M-V are such single points on r²SCAN+rVV10's structures, and not those methods' own minima or saddles. RPBE has no dispersion term, so can put a state that dispersion binds, as it does a large adsorbed molecule, far too high.", "search": "Each changed surface was searched with the potential PET-MAD-S 1.6, learned from r²SCAN without spin, with D3(BJ) added, in 144 to 480 relaxations from random starts, short hot dynamics, ligands placed anew and hops of anions. Only forms in which every ligand is whole and bonded to the reacting atom, and no other metal atom has moved by over 1.6 Å, were counted. Those counts include a deeper search, from new starts and with more moves of anions, for the surface without its Zr atom and 4 F. Molecules' shapes and spins were searched with the learned potential OrbMol-v2. DFT relaxed the lowest one or few of each, and its own lowest is given. A lower form may exist."}, "known_errors": ["This sort missed our check against the temperatures at which chlorosilanes and TiCl₄ begin to etch fluoride powders, which tests only an order. Over 17 cases, the energy of an atom's whole removal from one flat face in r²SCAN+rVV10 put 28 of 38 like pairs (74%) in the measured order, where the mark was 75% and chance gives 50%. Those cases rest on seven slabs, and no other ligand or sort of surface was tested.", "Those repeats were made without any deeper search. On halides, slabs with 1.5 to 2.1 times the atoms changed 12 cases' energies by 0.076 eV on average (2.1% of their mean size), and by at most 0.22. VASP, on the same structures and where it found the same total moments, changed 26 cases' energies by 0.035 eV on average (1.3% of their mean size), and by at most 0.18. A finer k-mesh changed 24 cases' energies by 0.007 eV on average (0.2% of their mean size), and by at most 0.08.", "With two or more ligands on the atom, one search alone can miss a far lower form. ", "Molecules and crystals passed our check of the changes between like cases, against measured or tabulated enthalpies, which include the vibrations that these energies lack. r²SCAN+rVV10's mean errors, with their shares of the enthalpies' mean size, were 0.17 eV (5%) for 19 sublimations of halides, 0.10 eV (9%) for 13 gaseous dimers and adducts, 0.31 eV (33%) for 9 gas reactions that each exchange two to four F for Cl (half of it from InF₃ alone) and 0.33 eV (35%) for 4 reactions that form gaseous acetylacetonates. In the first two groups its values mostly lie above the enthalpies. On r²SCAN+rVV10's structures the four shares were 4, 8, 50 and 52% in HSE06-D3(BJ); 11, 10, 39 and 46% in rev-vdW-DF2; 43, 42, 41 and 53% in RPBE; 4, 5, 35 and 24% in ωB97M-V.", "Energies are electronic ones, extrapolated to no smearing, with no zero-point, thermal or entropy terms and no spin–orbit coupling. They hold for this slab and coverage, and the slab's size wasn't varied for this case.", "These are differences between minima. No barrier was calculated, nor any decomposition of the ligands, and each gas is the one written molecule, though some would condense or form larger ones."], "doubts": ["An amorphous surface has many unlike sites, and this is one site of one small model."], "values": [{"quantity": "energy to take up the last ligand from its acid", "definition": "[the starting surface] + HNMe₂ → [the surface with 1 NMe₂ on its Zr atom and 1 F fewer] + HF", "eV": {"r²SCAN+rVV10": 0.74, "HSE06-D3(BJ)": 0.66, "rev-vdW-DF2": 0.72, "RPBE": 0.99, "ωB97M-V": 0.75}, "agreement": "The 4 methods with dispersion agree on the sign, and span 0.09 eV, or 12% of r²SCAN+rVV10's value. RPBE, without dispersion, has the same sign as r²SCAN+rVV10."}, {"quantity": "energy for the atom to leave with its ligands", "definition": "[the surface with 1 NMe₂ on its Zr atom and 1 F fewer] → [the surface without its Zr atom and 4 F] + ZrF₃(NMe₂)", "eV": {"r²SCAN+rVV10": 3.36, "HSE06-D3(BJ)": 3.14, "rev-vdW-DF2": 2.76, "ωB97M-V": 3.37}}, {"quantity": "energy for the atom to leave as its plain halide", "definition": "[the starting surface] → [the surface without its Zr atom and 4 F] + ZrF₄", "eV": {"r²SCAN+rVV10": 2.97, "HSE06-D3(BJ)": 2.73, "rev-vdW-DF2": 2.39, "ωB97M-V": 2.97}}, {"quantity": "energy of the whole removal from this site", "definition": "[the starting surface] + HNMe₂ → [the surface without its Zr atom and 4 F] + ZrF₃(NMe₂) + HF", "eV": {"r²SCAN+rVV10": 4.1, "HSE06-D3(BJ)": 3.8, "rev-vdW-DF2": 3.48, "ωB97M-V": 4.12}}, {"quantity": "energy to take up the last ligand from another reagent", "definition": "[the starting surface] + Ga(NMe₂)₃ → [the surface with 1 NMe₂ on its Zr atom and 1 F fewer] + GaF(NMe₂)₂", "eV": {"r²SCAN+rVV10": 0.01, "HSE06-D3(BJ)": -0.03, "rev-vdW-DF2": 0.03, "RPBE": 0.08, "ωB97M-V": 0.05}, "agreement": "The 4 methods with dispersion lie on both sides of zero, and span 0.08 eV."}, {"quantity": "energy of the whole removal from this site by that reagent", "definition": "[the starting surface] + Ga(NMe₂)₃ → [the surface without its Zr atom and 4 F] + ZrF₃(NMe₂) + GaF(NMe₂)₂", "eV": {"r²SCAN+rVV10": 3.37, "HSE06-D3(BJ)": 3.11, "rev-vdW-DF2": 2.78, "ωB97M-V": 3.42}}], "states": {"about": "All of these are r²SCAN+rVV10's, unless a key names another method. An atom's number is its place in the cell, and a bonded neighbour is any atom within about 1.3 times the sum of the covalent radii. A slab's gap and edges are those of the whole thin slab at its k-points, surface states and underside included, so they aren't the material's own. Where a molecule has no bound empty level, its LUMO is a state of its box. The dipole is the whole cell's, and is positive where its positive end is on top. Numbers differ from state to state. Positions are those of the reacting atom, its ligands and their bonded neighbours, or of the atoms around a vacancy, with the vacuum along +z.", "each": [{"state": "the starting surface", "formula": "Zr₂₁F₈₄", "bonded_neighbours_Å": {"Zr91": "F26 1.87, F61 2.02, F31 2.03, F56 2.04, F35 2.05, F71 2.12"}, "bonds_that_tie_it_to_the_surface_Å": {"Zr91": [2.02, 2.03, 2.04, 2.05, 2.12]}, "bader_charges_e": {"Zr91": 2.89}, "gap_eV": {"r²SCAN+rVV10": 5.57, "HSE06-D3(BJ)": 7.06}, "band_edges_from_the_vacuum_eV": {"r²SCAN+rVV10": {"highest_filled": -10.66, "lowest_empty": -5.09}, "HSE06-D3(BJ)": {"highest_filled": -11.84, "lowest_empty": -4.78}}, "dipole_e_Å": -0.31, "positions_Å": "F26 0.28 5.49 17.56; F31 -1.58 5.10 15.17; F35 2.39 5.20 15.39; F56 0.40 7.38 15.39; F61 0.55 3.36 15.47; F71 0.56 5.50 13.59; Zr91 0.37 5.36 15.69"}, {"state": "the surface with 1 NMe₂ on its Zr atom and 1 F fewer", "formula": "Zr₂₁C₂H₆NF₈₃", "other_starts_relaxed_by_dft_lie_higher_by_eV": [0.0, 0.4, 0.47], "bonded_neighbours_Å": {"Zr90": "N105 1.98, F60 2.03, F55 2.07, F34 2.07, F30 2.08, F70 2.15"}, "bonds_that_tie_it_to_the_surface_Å": {"Zr90": [2.03, 2.07, 2.07, 2.08, 2.15]}, "ligands'_bonds_to_metal_atoms_Å": ["NMe₂: N105–Zr90 1.98"], "rise_from_its_starting_place_Å": 0.01, "bader_charges_e": {"Zr90": 2.73, "N105": -1.25, "sum over the ligands": -0.39}, "gap_eV": {"r²SCAN+rVV10": 2.46, "HSE06-D3(BJ)": 3.42}, "band_edges_from_the_vacuum_eV": {"r²SCAN+rVV10": {"highest_filled": -6.64, "lowest_empty": -4.18}, "HSE06-D3(BJ)": {"highest_filled": -7.3, "lowest_empty": -3.87}}, "dipole_e_Å": 0.41}, {"state": "HNMe₂", "formula": "C₂H₇N", "bonded_neighbours_Å": {"H1": "N2 1.01"}, "bader_charges_e": {"H1": 0.34, "N2": -1.03}}, {"state": "HF", "formula": "HF", "bonded_neighbours_Å": {"H1": "F2 0.92"}, "bader_charges_e": {"H1": 0.72, "F2": -0.72}}, {"state": "the surface without its Zr atom and 4 F", "formula": "Zr₂₀F₈₀", "other_starts_relaxed_by_dft_lie_higher_by_eV": [0.04, 0.15, 0.18, 0.2], "bonded_neighbours_Å": {"F26": "Zr81 1.88", "F67": "Zr86 2.07, Zr82 2.27", "Zr81": "F26 1.88, F5 2.03, F22 2.06, F23 2.13, F55 2.13, F24 2.14, F15 2.39", "Zr82": "8 F at 1.87 to 2.27", "Zr86": "8 F at 2.04 to 2.71", "F34": "Zr90 1.88", "Zr100": "F20 1.88, F30 1.91, F47 2.07, F39 2.08, F45 2.10, F68 2.21", "Zr91": "F40 1.86, F33 2.06, F15 2.08, F19 2.12, F18 2.14, F1 2.26, F58 2.27"}, "gap_eV": {"r²SCAN+rVV10": 5.75, "HSE06-D3(BJ)": 7.24}, "dipole_e_Å": -0.05, "positions_Å": "F26 10.08 4.78 15.34; F34 16.35 15.96 15.55; F67 12.20 6.80 13.77; Zr81 9.21 3.91 13.92; Zr82 11.97 9.03 14.14; Zr86 11.76 6.28 11.81; Zr91 7.92 8.02 14.15; Zr100 13.15 12.91 14.83"}, {"state": "ZrF₃(NMe₂)", "formula": "ZrC₂H₆NF₃", "bonded_neighbours_Å": {"Zr1": "F4 1.91, F3 1.92, F2 1.92, N5 2.01"}, "bader_charges_e": {"Zr1": 2.63, "F2": -0.71, "F3": -0.71, "F4": -0.71, "N5": -1.27}, "homo_lumo_gap_eV": {"r²SCAN+rVV10": 4.39, "HSE06-D3(BJ)": 5.42}, "positions_Å": "Zr1 7.83 9.22 9.49; F2 7.22 10.72 8.47; F3 6.27 8.32 10.16; F4 9.07 9.70 10.86; N5 8.75 7.96 8.23; C6 10.10 7.44 8.19; C7 7.91 7.48 7.14; H8 10.61 7.73 7.26; H9 10.11 6.35 8.25; H10 10.68 7.83 9.03; H11 8.32 7.77 6.16; H12 6.90 7.90 7.21; H13 7.81 6.39 7.16"}, {"state": "ZrF₄", "formula": "ZrF₄", "bonded_neighbours_Å": {"Zr1": "F5 1.90, F3 1.90, F2 1.90, F4 1.90"}, "bader_charges_e": {"Zr1": 2.75, "F5": -0.69}}, {"state": "Ga(NMe₂)₃", "formula": "GaC₆H₁₈N₃", "bonded_neighbours_Å": {"Ga1": "N11 1.81, N20 1.81, N2 1.81"}, "bader_charges_e": {"Ga1": 1.65, "N20": -1.27}}, {"state": "GaF(NMe₂)₂", "formula": "GaC₄H₁₂N₂F", "bonded_neighbours_Å": {"Ga1": "F2 1.76, N3 1.79, N12 1.79"}, "bader_charges_e": {"Ga1": 1.75, "F2": -0.75, "N12": -1.28}}]}, "run_times": ["r²SCAN+rVV10 relaxation in our DFT code, with the learned potential PET-MAD choosing the steps, 15 runs (100 to 113 atoms): 66 to 453 s each on 16 vCPUs (AMD EPYC, Intel Xeon).", "r²SCAN+rVV10 single point in our DFT code, with a search for lower electronic states, 15 runs (100 to 113 atoms): 83 to 688 s each on 16 vCPUs (AMD EPYC, Intel Xeon).", "search for low forms with the learned potential PET-MAD and D3(BJ), 6 runs (100 to 113 atoms): 1,490 to 4,433 s each on 16 vCPUs (AMD EPYC, Intel Xeon).", "rev-vdW-DF2 single point in our DFT code, with a search for lower electronic states, 4 runs (100 to 113 atoms): 84 to 153 s each on 16 vCPUs (AMD EPYC, Intel Xeon, Intel Xeon 6975P-C).", "RPBE single point in our DFT code, with a search for lower electronic states, 4 runs (100 to 113 atoms): 38 to 93 s each on 16 vCPUs (AMD EPYC, Intel Xeon).", "HSE06-D3(BJ) single point in our DFT code, with a search for lower electronic states, 4 runs (100 to 113 atoms): 17 to 23 s each on one H100.", "ωB97M-V single point in our DFT code, with a search for lower electronic states, 4 runs (100 to 113 atoms): 43 to 83 s each on one H100.", "search for a molecule's low forms with the learned potential OrbMol-v2, 6 runs (2 to 28 atoms): 13 to 105 s each on 8 vCPUs (AMD EPYC, Intel Xeon).", "r²SCAN+rVV10 relaxation of a molecule in our DFT code, with the learned potential OrbMol-v2 choosing the steps, 6 runs (2 to 28 atoms): 12 to 77 s each on 16 vCPUs (AMD EPYC, Intel Xeon).", "r²SCAN+rVV10 single point of a molecule in our DFT code, with a search for lower electronic states, 4 runs (2 to 13 atoms): 32 to 188 s each on 8 vCPUs (AMD EPYC, Intel Xeon).", "rev-vdW-DF2 single point of a molecule in our DFT code, with a search for lower electronic states, 4 runs (2 to 13 atoms): 18 to 127 s each on 8 vCPUs (AMD EPYC, Intel Xeon).", "RPBE single point of a molecule in our DFT code, with a search for lower electronic states, 4 runs (2 to 13 atoms): 9 to 62 s each on 8 vCPUs (AMD EPYC, Intel Xeon).", "HSE06-D3(BJ) single point of a molecule in our DFT code, with a search for lower electronic states, 2 runs (2 to 10 atoms): 19 to 29 s each on 8 vCPUs (AMD EPYC).", "ωB97M-V single point of a molecule in our DFT code, with a search for lower electronic states, 2 runs (2 to 10 atoms): 66 to 83 s each on 8 vCPUs (AMD EPYC).", "HSE06-D3(BJ) single point of a molecule in our DFT code, with a search for lower electronic states (13 atoms): 93 s on 16 vCPUs (Intel Xeon).", "ωB97M-V single point of a molecule in our DFT code, with a search for lower electronic states (13 atoms): 299 s on 16 vCPUs (AMD EPYC 9755).", "HSE06-D3(BJ) single point of a molecule in our DFT code, with a search for lower electronic states, 3 runs (5 to 28 atoms): 12 to 15 s each on one H200.", "ωB97M-V single point of a molecule in our DFT code, with a search for lower electronic states, 3 runs (5 to 28 atoms): 14 to 29 s each on one H200.", "r²SCAN+rVV10 single point of a molecule in our DFT code, with a search for lower electronic states, 2 runs (20 to 28 atoms): 36 to 44 s each on 16 vCPUs (AMD EPYC).", "rev-vdW-DF2 single point of a molecule in our DFT code, with a search for lower electronic states, 2 runs (20 to 28 atoms): 24 s each on 16 vCPUs (AMD EPYC).", "RPBE single point of a molecule in our DFT code, with a search for lower electronic states, 2 runs (20 to 28 atoms): 15 to 16 s each on 16 vCPUs (AMD EPYC)."]}